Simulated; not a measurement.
{"formula": "Cm2SCl4", "space_group": "C2/c", "property": "electric field gradients and quadrupole couplings", "method": {"name": "r²SCAN", "program": "dft", "known_error": "In our tests on 74 crystals, none a known magnet or with a U, 83 quadrupole couplings lay typically 10% from the measured ones, but small ones can be far off, and in four salts with nearly degenerate d orbitals Fe's Mössbauer splittings were mostly 1.6 to 3 times too large."}, "notes": ["The gradients are for atoms at rest. Vzz is the tensor's principal value of largest size. A coupling is the size of eQVzz/h, for the isotope's tabulated quadrupole moment Q (Stone, IAEA, INDC(NDS)-0833, 2021). A site's number counts its element's sites in the structure's order.", "Spin–orbit coupling is left out, which can move the gradients at and beside Cm. In our tests it moved some heavy elements' by next to nothing, and Bi's in Bi₂Se₃ by over half.", "The gradients are those of the magnetic state, whose order, uneven filling of the orbitals or slight distortion can give a site a gradient or an asymmetry that the structure's symmetry forbids. Where it makes a site's atoms differ, the largest is given. An NQR line leaves out the hyperfine field of that order, which would split it.", "The remaining notes are on the crystal's structure and ground state.", "Nearly all the compounds of Cm from which the hull is built are copies of like elements' compounds, so a missing competing phase is likelier than usual.", "The gap of a halide in r²SCAN is typically 25 to 35% too narrow, by our tests.", "With spin–orbit coupling a gap in r²SCAN is usually too narrow, so it needn't be nearer the real one than the gap without.", "r²SCAN can choose the wrong magnetic order, or give one to a crystal that really has none."], "caution": "Some of these results are doubtful; see the notes after them.", "structure": {"cell": {"a": 15.327, "b": 6.451, "c": 7.043, "beta": 98.03}, "sites": [["Cm", "8f", 0.1071, 0.2068, 0.0769], ["S", "4e", 0, 0.9356, 0.25], ["Cl", "8f", 0.0885, 0.3952, 0.4246], ["Cl", "8f", 0.2203, 0.0789, 0.8201]], "relaxed_in": "r²SCAN", "starting_structure": "a guess, made by putting other elements into another crystal's structure, with its cell estimated from like compounds, by learned potentials and a fit to DFT's volumes"}, "values": {"sites": {"Cm": {"Vzz_1e21_V_per_m2": null}, "S": {"Vzz_1e21_V_per_m2": 1.75, "asymmetry": 0.26, "isotope": "33S", "quadrupole_coupling_size_MHz": 2.93, "highest_NQR_line_MHz": 1.48}, "Cl1": {"Vzz_1e21_V_per_m2": 5.93, "asymmetry": 0.82, "Vzz_axis": "at 16° to its shortest bond (to Cm)", "isotope": "35Cl", "quadrupole_coupling_size_MHz": 11.7, "highest_NQR_line_MHz": 6.48}, "Cl2": {"Vzz_1e21_V_per_m2": -7.25, "asymmetry": 0.48, "Vzz_axis": "at 85° to its shortest bond (to Cm)", "isotope": "35Cl", "quadrupole_coupling_size_MHz": 14.3, "highest_NQR_line_MHz": 7.44}}}, "ground_state": {"method": "r²SCAN", "program": "dft", "energy_above_hull_meV_per_atom": 4, "magnetic_order": "antiferromagnetic"}, "notes_on_the_results": {"notes": ["In 10²¹ V/m², Vzz comes out as +21.3 (asymmetry 0.75) at Cm. That isn't given as a value, since the f shell may be partly filled, and this calculation can't be relied on for which of its orbitals are filled.", "By Löwdin's projections, Cl1's p orbital along the axis of Vzz holds 1.73 electrons, and the two across it 1.84 each on average; Cl2's p orbital along the axis of Vzz holds 1.89 electrons, and the two across it 1.77 each on average. These counts move charge from anions to cations, so they compare only between sites with like neighbours, and to about 0.03 electron. In our tests an imbalance of under 0.2 electron followed the gradient poorly.", "Where the asymmetry is near 1, Vzz's sign and axis say little."]}, "run_times": {"this_property": ["r²SCAN single point with electric field gradients (14 atoms, 120 k-points, spin-polarised): 56 s on 16 vCPUs (Intel Xeon).", "r²SCAN single point (14 atoms, 120 k-points, spin-polarised): 52 s on 16 vCPUs (AMD EPYC).", "Together these used 29 vCPU-minutes."]}}